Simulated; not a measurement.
{"defect": "Ga in place of Si", "place": "5.2 Å into the amorphous SiO₂ from interface 2, GaN(1-100) under SiO₂", "stack": "SiO₂ on GaN(1-100)", "series": ["Ga on the Si site of amorphous SiO₂ in a stack of SiO₂ on GaN(1-100), by its depth at interface 2, GaN(1-100) under SiO₂"], "model": "The clean cell has 269 atoms and is 12.7 × 10.4 Å in the plane. It repeats 13 Å of GaN and 12 Å of amorphous SiO₂, with no vacuum. In the plane the GaN has r²SCAN's lattice constant (a = 3.184 Å). The film is one small, fully bonded network of about 2.2 g/cm³, which stands in for the glass. Each face has seven Ga–O and seven N–Si bonds to the film. The cell is one of 48 networks that were annealed by switching bonds under a model of springs, with four H atoms on chosen sorts of site. The learned potential PET-MAD relaxed the lowest, and r²SCAN chose among eight for a low energy, a clean gap, a small field in the channel and a usual density. The cell was aged until 47 anneals and pushes with PET-MAD proposed nothing that r²SCAN put 0.01 eV lower. r²SCAN then relaxed its atoms and its period. A real interface has many local structures, and this is only one.", "method": "Plane-wave PAW DFT in our DFT code, with waves that fade out about a cutoff of 510 eV and end at 561, the one k-point (¼, ¼, ¼) and 0.01 eV of Gaussian smearing. The meta-GGA r²SCAN and the screened hybrid HSE06 each relaxed all the atoms, at a fixed lattice. The learned potential PET-MAD, which knows no charge, relaxed 46 starts near this site and proposed 10 forms. Rough neutral single points, and then the relaxed states' orbitals, suggested which charges could be stable with the Fermi level between about -1.1 and 4.8 eV on HSE06's scale below. No charge past ±4 was tried, nor past ±2 in a cell that differs from the clean one only by an O atom or an added H. r²SCAN relaxed the likeliest forms, and some that were built by rule, with the charge +1, 0 or −1. In each charge that it held, it also relaxed any new form among the lowest two that another learned potential found from those forms and 32 or more distortions. That search had two rounds, whose starts and forms are counted together, repeats included. The second had more and other distortions, and handed up to twice as many forms to r²SCAN. HSE06 relaxed the lowest of them and further starts, with the charge +1, 0 or −1. Each charge's lowest state was then solved again, in every functional, with a free spin and a search for lower electronic states. A charge counts only if it stays at the defect. Its periodic images are removed by this study's own solution of Komsa and Pasquarello's model, with a Gaussian charge and a fitted dipole between layers of calculated permittivity, lined up at the far atoms. As a check, HSE06 relaxed each state again in a cell of twice the area, without that search. A layer's band edges are calculated apart, in the same functional on a k-mesh, and lined up by the potential at its inner atoms. They are the bulk material's, and lack a thin layer's confinement, though a monolayer's are those of the lone sheet. A crystal's have r²SCAN's shift from spin–orbit coupling, which nothing else has, and a glass's lie in the tails of its bands. No energy has vibrations or temperature.", "known_errors": "Against 10 measured levels of dangling bonds at Si and SiC under SiO₂, HSE06 was 0.58 eV off on average (28% of the gap). That failed our check, as it did no better between like cases than predicting no change. On Si its +1/0 levels were on average 0.31 eV too low (28%), and its 0/−1 levels 0.13 eV too high (12%). On SiC those of a C adatom over a second-layer C, which may not be the measured centre, were 2.01 eV too high (62%). On the hollow site, which was tried afterwards, its +1/0 level was 0.43 eV too low (13%), and its 0/−1 level 0.92 eV too high (28%). Against 46 measured levels of main-group defects in bulk crystals, placed in the middle of such stacks' channels, HSE06 gave a value for 43, and was 0.13 eV off on average (7% of the gap). That missed our marks, but beat predicting no change between like cases. Against 24 measured levels of transition metals placed likewise, HSE06 was 0.18 eV off on average (13% of the gap). That passed our check. Against 9 measured levels in insulators, which are less surely assigned, HSE06 gave a value for 7, and was 0.54 eV off on average (8% of the insulator's calculated gap), mostly too low. That missed our marks, but beat predicting no change between like cases. Against 36 measured valence offsets at insulators, HSE06 was 0.73 eV off on average (36% of their size), mostly too low. That missed our marks, but beat predicting no change between like cases. HSE06's isotropic hyperfine couplings were a median of 22% from 9 measured ones. That missed our marks, but beat predicting no change between like cases. A 4×4 k-mesh moved r²SCAN's formation energies of seven defects by up to 0.03 eV (about 1%) in a stack on Si that is 12 Å wide, and a Si vacancy's by 0.18 eV (about 5%) in one of 11 Å. The search for forms had one round unless the method says two, and it can miss a lower one, above all in a glass. After one round, a harder search put some charge over 0.1 eV lower in r²SCAN in 18 of 70 random defects, by 0.55 eV on average (19% of those formation energies) and up to 1.3. After two, a third round did so in 8 of 50 others, by 0.47 eV on average (23% of those formation energies) and up to 1.0. A state with fewer than two unpaired electrons had our DFT code's light search for lower electronic states, and its standard one lowered none of 180 such states. In 139 defects, VASP's r²SCAN levels on the same structures differed by 0.02 eV on average (0.8% of the first layer's HSE06 gap).", "notes": ["The defect may have further levels in its own layer's wider gap, since a charge whose orbital lies in the bands of GaN can't be kept on it here."], "conventions": "Edges, levels and orbitals count from each functional's own valence edge of GaN, where that layer comes nearest to the defect. A formation energy has the Fermi level there, and exchanges atoms with α-Ga and Si. A solid element has its r²SCAN structure, a dense k-mesh, and no spin unless it's Cr, Mn, Fe, Co or Ni. A hybrid's energy for a metal is a doubtful zero, as the program often warned there of an unstable state, and its search lowered Co and Ni by 0.1 to 0.3 eV an atom. Atoms keep their numbers in the clean stack. The near atoms' places count from the defect's centre, with z across the layers. Each is at its periodic image nearest that, so a bond may cross the cell's edge. An IAO charge is an atom's charge in our DFT code's intrinsic atomic orbitals. A distortion includes any shift of whole layers against each other, which so small a cell can exaggerate.", "the_site_in_the_clean_stack_in_HSE06": {"atoms": [{"atom": "Si176", "bonds_angstrom": ["O 1.601", "O 1.603", "O 1.629", "O 1.634"], "bond_angles_degrees": [104.5, 107.6, 109.7, 109.9, 110.0, 114.5], "iao_charge": 1.86}]}, "band_edges_eV": {"HSE06": {"GaN": {"valence": 0.0, "conduction": 3.21}, "amorphous SiO₂": {"valence": -1.1, "conduction": 6.37}}, "HISS": {"GaN": {"valence": 0.0, "conduction": 4.06}, "amorphous SiO₂": {"valence": -1.34, "conduction": 7.2}}, "TASK": {"GaN": {"valence": 0.0, "conduction": 3.11}, "amorphous SiO₂": {"valence": -0.93, "conduction": 7.56}}, "r²SCAN": {"GaN": {"valence": 0.0, "conduction": 2.36}, "amorphous SiO₂": {"valence": -0.82, "conduction": 5.54}}, "G₀W₀ from HSE06, in the bulk crystal, on HSE06's scale, with no like correction to the defect's levels": {"known_error": "G₀W₀'s edges aren't shown to be better than the hybrids'. It has no vertex terms or vibrations, its gap of Si is 1.41 eV, or 26% over the 1.12 measured at room temperature, and a start from r²SCAN made seven crystals' gaps 6 to 15% narrower.", "GaN": {"valence": -0.8, "conduction": 3.11}}}, "lowest held charges as the Fermi level rises through the gap of GaN": {"HSE06": ["0", "−1"], "HISS": ["0", "−1"], "TASK": ["−1"], "r²SCAN": ["−1"]}, "charge_transition_levels": [{"charges": "0/−1", "eV": {"HSE06": 0.48, "HISS": 0.92, "TASK": -0.34}, "against GaN": {"in the gap": ["HSE06", "HISS"], "under the valence edge": ["TASK"]}, "in_HSE06": {"both_charges_can_be_the_lowest": true, "mass_weighted_distortion_angstrom_root_u": 7.0, "note_on_the_distortion": "Its largest move is O243's, about 6 Å from the defect, and may be a rearrangement of the stack's own. The atoms within 5 Å of the defect give 4.5 Å√u.", "from the edges of GaN, eV": {"over_valence": 0.48, "under_conduction": 2.73}, "from the edges of amorphous SiO₂, eV": {"over_valence": 1.58, "under_conduction": 5.89}, "at the fixed atoms of charge 0": {"vertical_level_eV": 2.22, "relaxation_energy_eV": 1.74}, "eV in a cell of twice the area": 0.48}}], "charge_states": [{"charge": "0", "formation_energy_eV": {"HSE06": 5.95, "HISS": 6.15}, "in_HSE06": {"net_spin_moment_mu_B": 1, "atoms": [{"atom": "Ga270", "bonds_angstrom": {"O255": 1.78, "O265": 1.783, "O216": 1.786, "O245": 1.979}, "bond_angles_degrees": [87.3, 102.7, 103.6, 111.6, 116.7, 125.3], "iao_charge": 1.25}, {"atom": "O245", "bonds_angstrom": {"Si194": 1.672, "Ga270": 1.979}, "bond_angles_degrees": [144.6], "iao_charge": -0.44, "iao_charge_in_the_clean_stack": -0.93}], "new_bonds_angstrom": {"O216–Ga270": 1.79, "O245–Ga270": 1.98, "O255–Ga270": 1.78, "O265–Ga270": 1.78}, "largest_move_of_a_host_atom_angstrom": {"within 5 Å": 0.39, "beyond": 0.18}, "hirshfeld_spins": {"O245": 0.79}, "hyperfine_couplings_MHz": [{"atom": "O245", "isotope": "O-17", "isotropic": -51.6, "principal_values": [-315.2, 79.9, 80.6]}, {"atom": "O259", "isotope": "O-17", "isotropic": -7.9, "principal_values": [-49.3, 12.7, 13.0]}, {"atom": "Si194", "isotope": "Si-29", "isotropic": 35.3, "principal_values": [33.3, 35.9, 36.8]}, {"atom": "Ga270", "isotope": "Ga-69", "isotropic": -34.1, "principal_values": [-36.6, -33.4, -32.3]}], "localised_orbitals": [{"eV": 1.06, "spin": "down", "filling": 0.0, "share_on_the_near_atoms": 0.96, "largest_shares": {"O245": 0.77}}], "included_correction_for_periodic_images_eV": 0.0, "near_atoms_angstrom": {"Ga270": [0.0, 0.0, 0.0], "O255": [-1.78, -0.09, 0.06], "O265": [1.08, 0.03, 1.42], "O216": [0.71, 0.87, -1.39], "O245": [0.53, -1.68, -0.9], "Si179": [-2.9, 0.91, -0.48], "Si170": [2.35, 0.89, 1.85], "Si166": [0.99, 2.33, -1.89], "O264": [-2.35, 2.42, -0.24], "Si194": [1.81, -2.56, -1.5], "O209": [2.51, 2.26, 0.99], "O251": [1.04, 3.47, -0.73], "O242": [-0.21, -3.63, 1.12], "O213": [-3.18, 0.72, -2.1], "O259": [2.02, -3.37, -0.11], "O249": [-0.14, 2.83, -2.9], "O228": [3.13, -1.77, -1.89]}}, "change of HSE06's formation energy in a cell of twice the area, eV": -0.03, "higher_forms_without_the_electronic_search": {"HSE06": [{"eV_higher": 0.16, "net_spin_moment_mu_B": 1, "new_bonds_angstrom": {"O216–Ga270": 1.79, "O245–Ga270": 1.76, "O255–Ga270": 1.77, "O265–Ga270": 2.03}}]}}, {"charge": "−1", "formation_energy_eV": {"HSE06": 6.43, "HISS": 7.07, "r²SCAN": 5.83}, "in_HSE06": {"net_spin_moment_mu_B": 0, "atoms": [{"atom": "Ga270", "bonds_angstrom": {"O216": 1.789, "O245": 1.812, "O255": 1.821, "O265": 1.844}, "bond_angles_degrees": [100.6, 101.9, 110.3, 111.5, 114.3, 116.6], "iao_charge": 1.24}], "new_bonds_angstrom": {"O216–Ga270": 1.79, "O245–Ga270": 1.81, "O255–Ga270": 1.82, "O265–Ga270": 1.84}, "largest_move_of_a_host_atom_angstrom": {"within 5 Å": 0.5, "beyond": 0.73}, "included_correction_for_periodic_images_eV": 0.21, "near_atoms_angstrom": {"Ga270": [0.05, -0.29, -0.15], "O216": [0.71, 1.02, -1.17], "O265": [1.06, -0.12, 1.39], "O255": [-1.75, -0.11, 0.04], "O245": [0.47, -1.74, -1.16], "Si170": [2.27, 0.81, 1.82], "Si179": [-2.86, 0.9, -0.48], "Si166": [0.97, 2.38, -1.84], "O209": [2.35, 2.23, 1.04], "O264": [-2.39, 2.44, -0.26], "Si194": [1.76, -2.59, -1.46], "O242": [-0.23, -3.63, 1.12], "O213": [-3.18, 0.73, -2.11], "O251": [1.31, 3.64, -0.85], "O249": [-0.28, 2.91, -2.68], "O228": [3.11, -1.76, -1.85], "O259": [2.1, -3.45, -0.08]}}, "change of HSE06's formation energy in a cell of twice the area, eV": -0.04, "higher_forms_without_the_electronic_search": {"r²SCAN": [{"eV_higher": 0.29, "net_spin_moment_mu_B": 0, "new_bonds_angstrom": {"Si170–O229": 1.76, "Si175–O209": 1.62, "O216–Ga270": 1.8, "O245–Ga270": 1.83, "O255–Ga270": 1.82, "O265–Ga270": 1.89}, "broken_bonds_angstrom": {"N16–Si175": 3.15, "Si170–O209": 3.12}}]}}], "to_add_to_HSE06's_formation_energies_eV": {"with Si from amorphous SiO₂ that is in equilibrium with the element O": -8.58}, "charges_tried_and_not_held": {"HSE06": {"+1": "the charge or a change of bonds went elsewhere in the stack"}, "r²SCAN": {"+1": "a hole lay in the stack's own filled states, wholly or in part", "0": "a hole lay in the stack's own filled states, wholly or in part"}}, "agreement_of_the_functionals": {"formation_energies_of_one_sign": "2 of 2"}, "run_times": ["r²SCAN relaxation in our DFT code (269 atoms): 61 s on 16 vCPUs (AMD EPYC).", "search of the defect's forms with the learned potential PET-MAD, 2 runs (269 atoms): 185 to 192 s each on 16 vCPUs (AMD EPYC, Intel Xeon).", "r²SCAN single point with a search for lower states in our DFT code (269 atoms): 144 s on 16 vCPUs (AMD EPYC).", "r²SCAN rough single points on the proposed forms in our DFT code, 3 runs (269 atoms): 52 to 250 s each on 16 vCPUs (AMD EPYC 9755, Intel Xeon 6975P-C).", "r²SCAN relaxation in our DFT code, 11 runs (269 atoms): 12 to 26 s each on one H100.", "relaxations with a learned potential, and not DFT, 3 runs (269 atoms): 7 to 14 s each on one shared H100.", "r²SCAN single point with a search for lower states in our DFT code, 2 runs (269 atoms): 13 to 19 s each on one H100.", "HSE06 relaxation in our DFT code (269 atoms): 459 s on 16 vCPUs (AMD EPYC).", "HSE06 single point with a search for lower states in our DFT code (269 atoms): 43 s on one H200.", "HSE06 relaxation in our DFT code, 6 runs (269 to 538 atoms): 16 to 202 s each on one H100.", "HSE06 single point with a search for lower states in our DFT code, 4 runs (269 atoms): 43 to 197 s each on one H100.", "HISS single point with a search for lower states in our DFT code, 2 runs (269 atoms): 59 to 84 s each on one H100.", "HISS single point with a search for lower states in our DFT code (269 atoms): 66 s on one H200.", "TASK single point with a search for lower states in our DFT code, 2 runs (269 atoms): 14 to 18 s each on one H100.", "TASK single point with a search for lower states in our DFT code (269 atoms): 142 s on 16 vCPUs (AMD EPYC).", "HSE06 relaxation in our DFT code (538 atoms): 42 s on one H200."]}